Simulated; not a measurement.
{"formula": "Cu2BS3", "space_group": "Cmc2_1", "property": "plasma frequency and Fermi velocity", "method": {"name": "r²SCAN", "program": "The DFT code and BoltzTraP2 26.3.1", "known_error": "In our tests on 28 metals, its plasma frequencies missed the measured ones by 13% in the median and were mostly too high, most of all in the magnets Fe and FeSn, at 1.7 and 2.6 times the measured."}, "notes": ["BoltzTraP2 interpolated the bands from 480 irreducible k-points. The sums over the Fermi surface are at 300 K, without spin–orbit coupling. The plasma frequency is Drude's, unscreened. All electrons are taken to have one mean free path λ, which isn't calculated. Correlations that make electrons heavier are left out."], "caution": "The crystal's structure or ground state is in some doubt; see the notes after the results.", "values": {"plasma_frequency_eV": 2.53, "rms_fermi_velocity_1e5_m_per_s": 2.35, "resistivity_times_mean_free_path_1e-16_ohm_m2": 19.3, "lowest_plasma_frequency_eV": 2.19, "highest_plasma_frequency_eV": 2.73, "resistivity_times_mean_free_path_along_best_axis_1e-16_ohm_m2": 16.8, "resistivity_times_mean_free_path_along_worst_axis_1e-16_ohm_m2": 26.2}, "structure": {"cell": {"a": 10.412, "b": 6.106, "c": 5.745}, "sites": [["Cu", "8b", 0.1591, 0.1588, 0], ["B", "4a", 0, 0.3486, 0.4774], ["S", "4a", 0, 0.3637, 0.8327], ["S", "8b", 0.1506, 0.1936, 0.3853]], "relaxed_in": "r²SCAN", "starting_structure": "a calculated one from the Alexandria database"}, "ground_state": {"method": "r²SCAN", "program": "dft", "energy_above_hull_meV_per_atom": 18, "magnetic_order": "none"}, "notes_on_the_results": {"notes": ["The plasma frequency is 2.73 eV along c, 2.65 along b and 2.19 along a, with a root mean square of 2.53. On their own k-mesh, these sums have 0.68 states per eV and atom at the Fermi level.", "The resistivity times λ is 16.8 × 10⁻¹⁶ Ω m² along c, 17.3 along b and 26.2 along a, with a harmonic mean of 19.3.", "The remaining notes are on the crystal's structure and ground state.", "Another structure of this formula, one built by analogy with a form of Cu₂GaS₃, in space group Cc, lies 16 meV per atom below the crystal."]}, "run_times": {"this_property": ["r²SCAN single point with band energies, 5 runs (12 atoms, 240 k-points): from 11 s (bands at 80 k-points) to 31 s (bands at 320 k-points) on 16 vCPUs, summing to 1.9 min.", "BoltzTraP2, band interpolation and Boltzmann transport, 3 runs (12 atoms, 5 bands): from 3 s (80 irreducible k-points) to 4 s (480 irreducible k-points) on 4 vCPUs (AMD EPYC), summing to 10 s.", "Together these used 31 vCPU-minutes."]}}